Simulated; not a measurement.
{"material": "amorphous Hf₈₆Al₁₄ oxynitride with 49% N", "family": "amorphous high-κ oxides", "design": {"base": "Hf", "second": "Al", "second_percent": 14, "third": null, "third_percent": 0, "fourth": null, "fourth_percent": 0, "nitrogen": 49}, "nominal_atomic_percent": {"Al": 5.49, "Hf": 33.72, "N": 29.79, "O": 31.0}, "method": "One cell of this glass, which learned potentials quenched from the melt and DFT then relaxed. One cell's values scatter about the glass's. Springs kept the hot anions from pairing. So fast a quench leaves more disorder than a real glass has, and the composition may really crystallise or unmix. VASP then calculated the cells in r²SCAN+rVV10 at one k-point, without spin. A cell counts as relaxed if no force is over 0.15 eV/Å. A learned potential proposes how the ions follow a strain or a field, and directions in which it slides are pinned. That can leave one cell's modulus a fifth too high. The moduli are Voigt's averages, an upper bound. Neighbours are counted within 1.32 times the cation's usual distance to its three nearest anions, and their means are over the cations. The mean bond length averages each kind of bond's median. The formation energy is from the elements' crystals and molecules, whose runs had their own cutoff and k-meshes, with no correction. The electrons' responses are plain r²SCAN's. The spectrum is of independent electrons on a finer mesh, with the empty bands raised by HSE06's shift. Tauc's line is fitted where α is 30,000 to 200,000 per cm, and no gap is given where it ends well below the cells' lowest transitions. The index is at 633 nm, from ε∞ in a finite field, with that spectrum's dispersion.", "check_against_measurements": {"summary": "Against measurements on dense films and bulk glasses of oxides and oxynitrides, this method's mean error, and its root-mean-square error in a change, were: density 1% low and 5% (45 cases); Young's modulus 18% low and 21% (29 cases); index 1% high and 3% (34 cases); dielectric constant κ 3% low and 37% (76 cases); Tauc gap 13% low and 23% (31 cases, and 1 with no value). Over amorphous materials of all sorts, they were 1% high and 2% for 50 bond lengths, and 1% high and 13% for 53 coordination numbers. No formation energy or thermal conductivity was compared.", "properties": {"density": {"bar": "met", "least_change_taken_as_resolved": "12%"}, "Young's modulus": {"bar": "missed, with an error in a change of 21% (23% among films), against a bar of 11% and 64% for predicting no change", "least_change_taken_as_resolved": "26%"}, "refractive index": {"bar": "missed, with an error in a change of 4.1% among films, against a bar of 3.5% and 19% for predicting no change", "least_change_taken_as_resolved": "7%"}, "dielectric constant κ": {"bar": "missed, with an error in a change of 37% (45% among films), against a bar of 15% and 90% for predicting no change", "least_change_taken_as_resolved": "57%"}, "Tauc gap": {"bar": "missed, with an error in a change of 23%, against a bar of 9% and 39% for predicting no change", "least_change_taken_as_resolved": "26%"}, "mean bond length": {"bar": "missed, with an error in a change of 2.7% among films, against a bar of 2% and 22% for predicting no change", "least_change_taken_as_resolved": "4%"}, "mean coordination number": {"bar": "missed, with an error in a change of 13% (15% among films), against a bar of 10% and 69% for predicting no change", "least_change_taken_as_resolved": "17%"}}}, "atoms_in_the_cell": {"Al": 6, "Hf": 33, "N": 30, "O": 30}, "density_g_per_cm3": 9.422, "youngs_modulus_gpa": 169.983, "mean_coordination": 5.641, "mean_bond_length_angstrom": 2.099, "formation_energy_ev_per_atom": -2.61, "static_dielectric_constant": 22.269, "refractive_index": 2.441, "tauc_gap_ev": 3.36, "bulk_modulus_gpa": 150.509, "shear_modulus_gpa": 64.791, "electronic_dielectric_constant": 5.613, "hse06_gap_between_levels_at_gamma_ev": 3.384, "failures": [], "structure_from_the_learned_potential": {"cubic_cell_side_angstrom": 10.716, "positions_angstrom": {"Al": [[1.919, 8.893, 2.585], [2.994, 9.368, 5.111], [4.947, 4.784, 6.309], [7.527, 6.5, 6.373], [10.429, 6.894, 2.744], [4.867, 9.296, 6.981]], "Hf": [[7.827, 9.439, 7.257], [7.43, 3.576, 5.487], [4.776, 1.28, 0.308], [2.442, 0.693, 8.021], [2.196, 5.894, 3.527], [10.619, 9.406, 8.792], [7.014, 1.722, 7.955], [3.441, 8.768, 10.305], [9.879, 1.029, 5.996], [7.5, 1.204, 2.822], [2.132, 3.427, 5.678], [10.377, 2.91, 3.475], [6.265, 8.55, 1.201], [1.188, 0.914, 0.415], [4.897, 7.12, 4.533], [4.699, 3.654, 3.411], [0.829, 3.855, 8.689], [8.968, 1.387, 10.331], [8.777, 6.468, 9.156], [2.264, 1.014, 3.574], [1.145, 6.546, 10.615], [0.052, 8.662, 5.396], [5.424, 6.693, 9.015], [2.316, 6.765, 7.26], [7.595, 5.684, 2.985], [7.596, 8.898, 4.026], [10.111, 4.141, 0.74], [9.346, 8.879, 0.967], [2.734, 3.476, 0.896], [5.086, 0.978, 5.21], [10.158, 5.471, 5.643], [4.207, 3.339, 8.616], [6.791, 4.028, 0.461]], "N": [[7.754, 9.913, 2.025], [8.437, 5.079, 1.158], [1.38, 9.858, 4.371], [10.197, 10.492, 0.043], [2.46, 2.725, 7.647], [1.107, 5.059, 6.934], [10.629, 2.448, 9.977], [8.796, 5.487, 7.211], [8.475, 0.154, 8.559], [9.009, 9.871, 5.635], [6.232, 7.588, 3.026], [8.929, 4.423, 4.201], [2.839, 1.759, 10.224], [0.992, 8.294, 7.134], [3.122, 7.771, 3.612], [8.522, 2.341, 6.66], [1.165, 2.431, 1.96], [3.574, 10.554, 6.569], [0.79, 1.943, 4.953], [6.321, 5.544, 5.32], [10.379, 7.817, 10.181], [0.437, 6.879, 4.427], [3.655, 5.136, 4.939], [6.315, 2.472, 4.15], [10.364, 5.216, 9.715], [5.648, 3.13, 6.943], [0.642, 5.608, 1.751], [6.051, 4.642, 2.259], [3.528, 2.313, 4.672], [4.273, 5.409, 7.906]], "O": [[9.189, 8.191, 8.011], [0.934, 4.38, 4.297], [1.949, 10.005, 9.531], [4.846, 9.989, 0.588], [6.872, 7.431, 7.775], [2.189, 10.513, 1.806], [3.315, 4.802, 2.242], [5.175, 1.466, 9.048], [3.942, 10.507, 3.991], [0.18, 8.556, 2.271], [2.298, 7.945, 0.985], [6.89, 5.502, 9.667], [4.908, 7.357, 0.143], [9.063, 2.348, 1.595], [8.77, 7.404, 2.564], [3.989, 2.195, 2.033], [6.086, 8.541, 5.625], [6.166, 0.007, 6.951], [0.522, 0.41, 7.523], [8.55, 7.314, 5.169], [6.567, 1.855, 1.073], [3.735, 7.959, 6.186], [4.751, 3.652, 10.576], [7.699, 8.006, 10.652], [2.57, 7.188, 9.215], [9.118, 1.42, 4.027], [6.589, 10.666, 4.187], [4.743, 8.705, 8.634], [2.214, 4.578, 9.957], [7.62, 2.77, 9.586]]}}, "structure_relaxed_by_dft": {"cubic_cell_side_angstrom": 10.7, "positions_angstrom": {"Al": [[1.931, 8.872, 2.578], [3.006, 9.338, 5.075], [4.959, 4.76, 6.296], [7.533, 6.493, 6.383], [10.426, 6.874, 2.727], [4.842, 9.295, 6.994]], "Hf": [[7.777, 9.413, 7.244], [7.45, 3.569, 5.485], [4.761, 1.277, 0.323], [2.384, 0.673, 7.977], [2.213, 5.895, 3.524], [10.585, 9.362, 8.771], [7.017, 1.714, 7.987], [3.425, 8.762, 10.317], [9.856, 1.042, 5.973], [7.496, 1.239, 2.831], [2.141, 3.423, 5.667], [10.403, 2.92, 3.46], [6.255, 8.54, 1.194], [1.202, 0.885, 0.395], [4.924, 7.121, 4.537], [4.674, 3.647, 3.389], [0.74, 3.823, 8.633], [8.934, 1.353, 10.38], [8.747, 6.46, 9.161], [2.295, 1.011, 3.55], [1.156, 6.515, 10.576], [0.055, 8.666, 5.378], [5.38, 6.688, 8.995], [2.34, 6.737, 7.241], [7.577, 5.69, 2.98], [7.601, 8.919, 4.025], [10.053, 4.15, 0.726], [9.342, 8.857, 0.973], [2.71, 3.49, 0.875], [5.096, 0.992, 5.223], [10.14, 5.507, 5.625], [4.16, 3.316, 8.609], [6.74, 4.039, 0.435]], "N": [[7.757, 9.909, 2.023], [8.389, 5.094, 1.126], [1.388, 9.854, 4.341], [10.198, 10.448, 0.008], [2.418, 2.714, 7.632], [1.115, 5.058, 6.908], [10.609, 2.421, 9.992], [8.785, 5.453, 7.209], [8.392, 0.141, 8.578], [8.991, 9.869, 5.631], [6.253, 7.59, 3.04], [8.926, 4.437, 4.182], [2.85, 1.746, 10.179], [0.996, 8.27, 7.119], [3.128, 7.78, 3.646], [8.537, 2.363, 6.689], [1.184, 2.384, 1.973], [3.545, 10.538, 6.555], [0.804, 1.943, 4.945], [6.333, 5.549, 5.321], [10.354, 7.778, 10.153], [0.456, 6.898, 4.403], [3.662, 5.126, 4.916], [6.309, 2.488, 4.141], [10.342, 5.204, 9.697], [5.628, 3.095, 6.906], [0.63, 5.559, 1.739], [6.039, 4.646, 2.253], [3.531, 2.309, 4.659], [4.24, 5.388, 7.869]], "O": [[9.155, 8.172, 7.989], [0.931, 4.397, 4.297], [1.943, 9.983, 9.501], [4.852, 9.975, 0.577], [6.837, 7.411, 7.766], [2.233, 10.466, 1.774], [3.308, 4.797, 2.225], [5.212, 1.512, 9.071], [3.977, 10.488, 3.995], [0.205, 8.528, 2.239], [2.309, 7.881, 1.004], [6.84, 5.495, 9.632], [4.901, 7.348, 0.156], [9.069, 2.331, 1.625], [8.772, 7.389, 2.562], [3.967, 2.198, 2.024], [6.107, 8.543, 5.627], [6.13, 0.022, 6.958], [0.468, 0.382, 7.498], [8.597, 7.316, 5.206], [6.564, 1.864, 1.076], [3.757, 7.95, 6.193], [4.699, 3.661, 10.577], [7.686, 7.988, 10.635], [2.588, 7.171, 9.203], [9.091, 1.476, 4.051], [6.609, 10.675, 4.199], [4.729, 8.71, 8.647], [2.159, 4.54, 9.908], [7.647, 2.778, 9.604]]}}, "run_times": ["melt and quench on the learned potential PET-MAD-S 1.6 (with VASP's single points, to correct its pressure), 6 runs (97 to 102 atoms): 8,356 to 9,440 s each on 4 vCPUs (AMD EPYC).", "r²SCAN+rVV10 relaxation in VASP, 6 runs (97 to 102 atoms): 484 to 602 s each on 16 vCPUs (AMD EPYC).", "r²SCAN response to a field in VASP, 4 runs (97 to 102 atoms): 945 to 2,781 s each on 16 vCPUs (AMD EPYC, Intel Xeon).", "r²SCAN+rVV10 force constants in VASP, 4 runs (97 to 102 atoms): 506 to 941 s each on 16 vCPUs (AMD EPYC, Intel Xeon).", "r²SCAN+rVV10 elastic constants in VASP, 6 runs (97 to 102 atoms): 948 to 1,542 s each on 16 vCPUs (AMD EPYC, Intel Xeon).", "HSE06 levels in VASP, 4 runs (97 to 102 atoms): 217 to 295 s each on 16 vCPUs (AMD EPYC, Intel Xeon).", "r²SCAN optical spectrum in VASP, 4 runs (97 to 102 atoms): 498 to 828 s each on 16 vCPUs (AMD EPYC, Intel Xeon)."]}